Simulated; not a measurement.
{"formula": "BaPdCl4", "space_group": "Pbcn", "property": "Bader charges", "method": {"name": "r²SCAN+rVV10, with Bader's analysis of the density", "program": "our DFT code", "known_error": "In our tests on over 100 crystals, our DFT code's and VASP's mean charges of an element differed by 0.01 e in the median, and by about 0.3 e at most, in perchlorates, where our DFT code's match a calculation with all the electrons."}, "notes": ["A Bader charge is not an oxidation state: in a salt it's usually smaller, and in an alloy it also counts how the atoms share the space.", "Our own script averages the atoms' charges, and gives any maximum of the density on a bond between two like atoms of a non-metal or metalloid to those atoms.", "The remaining notes are on the crystal's structure and ground state.", "In our tests on compounds of Rh, Ir, Pd, Pt or Au with oxygen or a halogen, the gap in r²SCAN+rVV10 was typically 30 to 50% narrower than HSE06's, which may itself be too wide."], "values": {"mean_charges_e": {"Ba": 1.64, "Pd": 0.68, "Cl": -0.58}, "mean_basin_volumes_Å3": {"Ba": 26.4, "Pd": 18.4, "Cl": 28.6}}, "structure": {"cell": {"a": 6.849, "b": 12.544, "c": 7.408}, "sites": [["Ba", "4c", 0, 0.352, 0.25], ["Pd", "4a", 0, 0, 0], ["Cl", "8d", 0.1094, 0.1734, 0.5318], ["Cl", "8d", 0.2057, 0.4361, 0.6085]], "relaxed_in": "r²SCAN+rVV10", "starting_structure": "a measured one from the Crystallography Open Database"}, "ground_state": {"method": "r²SCAN+rVV10", "program": "our DFT code", "energy_above_hull_meV_per_atom": 16, "magnetic_order": "none"}, "run_times": {"this_property": ["Our DFT code, r²SCAN+rVV10 single point with Bader charges (24 atoms, 72 k-points): 21 s on 16 vCPUs (AMD EPYC)."]}}